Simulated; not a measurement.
{"formula": "InVO4", "space_group": "C2/m", "property": "core-level shift in X-ray photoemission", "of": {"line": "V 2p", "reference": "vanadium, in space group 229"}, "method": {"name": "r²SCAN without spin–orbit coupling, with a core electron taken out of one atom in a supercell of 72 atoms, and the valence electrons relaxed (ΔSCF). Our own script subtracts the reference crystal's result", "program": "VASP 6.6.1, with our DFT code and pydefect 0.10.1 for a charged supercell's images", "known_error": "In our tests on 16 lines of oxides with a gap, 11 shifts were 0.4 to 1.5 eV above the measured ones, by 1.1 on average, and the others, which were Ti's and those of the narrow-gap Bi₂O₂Se, were up to 0.8 below them."}, "notes": ["The hole leaves the supercell charged. The screening part includes a correction of +0.41 eV for its periodic images, with the electrons' permittivity of 4.1 to 6.3 that our DFT code gives in r²SCAN.", "Counted from the valence band's top, as the known error's measurements of such crystals are too, a shift tells as much of that top as of the atom's charge. Counted from the Fermi level, as most spectra are, the line would lie higher by up to that top's real distance from the conduction band. The top is r²SCAN's, whose error differs between kinds of state, so a small shift between two crystals with unlike tops may be the functional's.", "A positive shift is a higher binding energy than the reference's. The initial-state part is from the level's depth in the ground state, and the screening part is positive where the hole is screened less well than in the reference. Satellites, vibrations and surfaces are left out.", "The level's depth is from the crystal's own cell, and the screening part from two runs of the supercell with the same settings, with the hole and without. There the hole's atom is a species of its own, and the others may have softer PAW files.", "The reference was calculated at its measured structure.", "The remaining notes are on the crystal's structure and ground state.", "A crystal with this formula and space group has been made, but this one began from another, predicted structure, and needn't have the same arrangement of atoms.", "In our tests on thirteen oxides of pentavalent V, the gap in r²SCAN was from 13% narrower than the measured one to 30% wider, and more often wider."], "values": {"binding_energy_from_the_valence_band_top_eV": 515.15, "binding_energy_shift_eV": 3.05, "initial_state_part_eV": 1.52, "screening_part_eV": 1.53, "counted_from": "the valence band's top", "reference_counted_from": "the Fermi level"}, "structure": {"cell": {"a": 12.863, "b": 3.71, "c": 6.873, "beta": 106.64}, "sites": [["In", "4i", 0.1948, 0, 0.2923], ["V", "4i", 0.0944, 0, 0.7224], ["O", "4i", 0.0439, 0, 0.3523], ["O", "4i", 0.1299, 0, -0.0266], ["O", "4i", 0.2397, 0, 0.6473], ["O", "4i", 0.3824, 0, 0.3101]], "relaxed_in": "r²SCAN", "starting_structure": "a guess, made by putting other elements into a known structure and scaling its cell"}, "ground_state": {"method": "r²SCAN", "program": "our DFT code", "energy_above_hull_meV_per_atom": 112, "magnetic_order": "none"}, "notes_on_the_results": {"notes": ["The remaining notes are on the crystal's structure and ground state.", "The crystal lies 112 meV per atom above another structure of this formula, a measured one (COD 2106117) in space group Cmcm."]}, "run_times": {"this_property": ["Our DFT code, r²SCAN DFPT permittivity and Born charges with their ground state (12 atoms, 135 k-points, further k-points of its own for the field's response): 10 s on 16 vCPUs (AMD EPYC).", "pydefect, image-charge correction: 1 s on 4 vCPUs (Intel Xeon).", "Its runs, timed or not, include those on its reference."]}}